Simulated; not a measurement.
{"film": "amorphous InGaZnO₄ of low density (4.75 g/cm³)", "defect": "an oxygen vacancy", "method": "Plane-wave PAW DFT in VASP 6.6.1, with the potentials In_d, Ga_d_GW, Zn, O and H, at 450 eV, in a periodic amorphous cell of about 72 metal atoms, made self-consistent at the one k-point (¼, ¼, ¼). Each run begins with a rough one in PBEsol, which in a charged cell gives a BRMIX warning, as it starts from neutral atoms. Every run is a single point at a structure that r²SCAN relaxed in our DFT code, in a cell that a learned potential had quenched. A defect's structure is a minimum from a search about one site. It needn't be the lowest there, nor its charge the stable one. The cell has one defect for about 100 O, and a uniform background cancels any charge. Its O are matched to the perfect film's by the least movement, which also names any vacant site, and a distance from the defect is from the nearest of that site and its H. r²SCAN and LAK are meta-GGAs, and HSE06 is a screened hybrid. A hyperfine coupling, as ESR or ENDOR sees it, is between the cell's one unpaired electron and a nucleus, with the atoms at rest, scalar relativity and no spin–orbit coupling. It has an isotropic (Fermi contact) part and a dipolar one, and its principal values include both. The core's polarisation is included for O, and left out for the metals. The nuclear g-factors are 5.586 for ¹H, −0.758 for ¹⁷O, 1.231 for ¹¹⁵In, 1.344 for ⁶⁹Ga and 0.350 for ⁶⁷Zn, from PySCF's table. An atom's spin is that within its own sphere, so the atoms' spins add up to less than one, and H's small sphere holds only about 37% of a neutral H atom's. The spread is the share of the atoms over which the spin lies, by the participation ratio of their spins' sizes. The pattern's standard deviation is that in field of all the ESR lines together, resolved splittings included, from the couplings of all the cell's In, Ga and H, taken as those isotopes, over all directions, at a g of 2 and in a much greater field. It isn't one line's width, and where one nucleus gives most of it, ESR may see separate lines. In, Ga and Zn count as bonded to O within 2.65, 2.35 and 2.5 Å, and to H within 2.45, 2.2 and 2.25, and H to O within 1.3.", "film's_making": "The film is modelled by 8 cubic, periodic and stoichiometric cells of 168 atoms, with no surface and no hydrogen of their own. A learned potential cooled each from a melt, at 10 K/ps from 1,900 to 700 K, in a swollen box that it then released, which left it less dense, with wider voids. r²SCAN relaxed the cells to zero pressure, though a cube keeps a shear stress of about 1 GPa, and aged them: it put a vacancy (neutral, and +2) or a proton at each O, or a hydride beside each metal atom, relaxed, undid that and relaxed again, and kept any form that was over 0.04 eV lower with no O–O or metal–metal bond. A wider search can still find lower ones. A sputtered or ALD film isn't made so, and its structure may differ.", "known_errors": "Such a form is almost never the stable one, and many sites have none. Of about 2,100, 99% lay over the mean of the two neighbouring charges in HSE06, and a neutral H atom by 1.7 to 3.2 eV. In eight small radicals in r²SCAN, each element's largest principal values were on average within 3% of those of PySCF with all electrons. In another, whose spin lies in a p orbital of O, r²SCAN's isotropic part there was 50% too large, and HSE06's 4%. At a Zn with spin in its d shell, the core's term that is left out can exceed the isotropic coupling. In six defects' cells in r²SCAN, four k-points moved the largest isotropic coupling by at most 3%, though in three the gap closed, so a larger cell, which wasn't tried, might not hold the electron so. LAK's and HSE06's values are at r²SCAN's structure, and would differ at their own. No second code has repeated a film.", "lab_check": "Against the largest principal values at ten nuclei, of interstitial Zn in ZnSe, H in CaF₂, muonium in MgO and the radicals ZnH, GaO and InO, HSE06's median miss was 5%, with eight within 30%, which passes our bars of 15% and three quarters. r²SCAN's was 5%, and LAK's 6%. But the only Ga and In among them, in GaO and InO, were 46 and 68% too small in HSE06, 30 and 44% in r²SCAN, and 10 and 12% in LAK. We found no measured coupling of a vacancy, or in a film.", "series": "Hyperfine couplings: oxygen vacancies in amorphous InGaZnO₄ of low density (4.75 g/cm³)", "cell": {"name": "cell 2, site 127", "atoms_with_no_defect": "In24 Ga24 Zn24 O96", "side_Å": 13.91, "film's_density_g/cm³": 4.75}, "charge": "+1", "metals_about_the_vacant_site_in_the_perfect_film": "InGa2", "atoms_within_4_Å_of_the_defect_or_described_below,_by_their_numbers_in_this_cell,_xyz_in_Å": "the vacant site: 0.00 0.00 0.00; Ga 46: 0.00 1.85 -0.01; In 16: -1.30 -1.05 -1.45; O 158: 0.60 -1.95 -1.15; Ga 36: 2.22 -1.21 -0.69; O 96: -0.98 1.97 1.49; O 131: 2.27 0.38 -1.65; O 146: -0.23 2.55 -1.70; O 74: -2.44 -1.87 0.10; O 100: 1.73 2.57 0.44; Zn 65: -1.76 -1.96 1.86; Zn 69: -0.63 0.95 3.07; O 89: 2.71 -1.78 0.96; O 166: -2.08 0.30 -2.80; Zn 53: 2.28 -0.60 2.64; Zn 57: 2.66 2.17 -1.16; O 133: 1.39 1.10 3.19; O 144: -1.39 -0.80 3.31; Ga 26: -1.09 1.77 -3.19; In 0: -0.19 4.71 -1.63; In 10: -0.48 3.86 2.39", "electrons": "one more than O²⁻, OH⁻, H⁻ and H₂ need", "spin's_spread": {"r²SCAN": 0.054, "LAK": 0.056, "HSE06": 0.049}, "atom_with_the_most_spin_in_its_sphere": {"r²SCAN": "Ga 46", "LAK": "Ga 46", "HSE06": "Ga 46"}, "nuclei,_which_are_any_H_and_the_atoms_with_the_most_spin_or_contact_density": [{"nucleus": "⁶⁹Ga of atom 46", "neighbours": "O at 1.79, 1.85 and 1.93 Å; nearest metal Zn at 2.92 Å", "from_the_defect_Å": 1.85, "in_the_perfect_film": "O at 1.80, 1.86, 1.86 and 1.94 Å; nearest metal Zn at 2.96 Å", "moved_from_there_Å": 0.1, "spin_in_s,_p_and_d": {"r²SCAN": "0.059 0.072 0.013", "LAK": "0.059 0.068 0.012", "HSE06": "0.060 0.073 0.015"}, "isotropic_coupling_MHz": {"r²SCAN": 1141, "LAK": 1147, "HSE06": 1142}, "principal_values_MHz": {"r²SCAN": [1090, 1095, 1239], "LAK": [1093, 1097, 1251], "HSE06": [1090, 1094, 1242]}}, {"nucleus": "¹¹⁵In of atom 16", "neighbours": "O at 2.05, 2.09, 2.13 and 2.14 Å; nearest metal Ga at 3.24 Å", "from_the_defect_Å": 2.21, "in_the_perfect_film": "O at 2.06, 2.09, 2.15, 2.18 and 2.23 Å; nearest metal Ga at 3.06 Å", "moved_from_there_Å": 0.1, "spin_in_s,_p_and_d": {"r²SCAN": "0.033 0.026 0.009", "LAK": "0.031 0.026 0.008", "HSE06": "0.037 0.027 0.009"}, "isotropic_coupling_MHz": {"r²SCAN": 1004, "LAK": 894, "HSE06": 1021}, "principal_values_MHz": {"r²SCAN": [968, 971, 1073], "LAK": [856, 858, 967], "HSE06": [983, 985, 1096]}}, {"nucleus": "¹⁷O of atom 96", "neighbours_(and_how_many_O_each_metal_has)": "Ga at 1.79 Å (3 O), Zn at 1.92 Å (4 O), In at 2.15 Å (5 O)", "from_the_defect_Å": 2.66, "in_the_perfect_film": "Ga at 1.80 Å (4 O), Zn at 1.91 Å (4 O), In at 2.10 Å (5 O)", "moved_from_there_Å": 0.17, "spin_in_s,_p_and_d": {"r²SCAN": "0.006 0.056 0.000", "LAK": "0.007 0.063 0.000", "HSE06": "0.006 0.054 0.000"}, "isotropic_coupling_MHz": {"r²SCAN": -55.4, "LAK": -58.7, "HSE06": -54.0}, "principal_values_MHz": {"r²SCAN": [-43.7, -44.0, -78.6], "LAK": [-47.0, -47.2, -81.9], "HSE06": [-42.3, -43.0, -76.6]}}, {"nucleus": "¹⁷O of atom 146", "neighbours_(and_how_many_O_each_metal_has)": "Ga at 1.85 Å (3 O), Ga at 1.88 Å (4 O), In at 2.16 Å (5 O)", "from_the_defect_Å": 3.07, "in_the_perfect_film": "Ga at 1.86 Å (4 O), Ga at 1.88 Å (4 O), In at 2.16 Å (5 O)", "moved_from_there_Å": 0.09, "spin_in_s,_p_and_d": {"r²SCAN": "0.007 0.041 0.000", "LAK": "0.007 0.045 0.000", "HSE06": "0.007 0.039 0.000"}, "isotropic_coupling_MHz": {"r²SCAN": -63.2, "LAK": -63.3, "HSE06": -65.2}, "principal_values_MHz": {"r²SCAN": [-54.6, -54.8, -80.1], "LAK": [-54.7, -54.9, -80.3], "HSE06": [-56.6, -57.0, -82.0]}}, {"nucleus": "¹¹⁵In of atom 0", "neighbours": "O at 2.01, 2.07, 2.14, 2.16 and 2.36 Å; nearest metal Ga at 3.29 Å", "from_the_defect_Å": 4.99, "in_the_perfect_film": "O at 2.01, 2.07, 2.14, 2.16 and 2.35 Å; nearest metal Ga at 3.32 Å", "moved_from_there_Å": 0.03, "spin_in_s,_p_and_d": {"r²SCAN": "0.006 0.003 0.001", "LAK": "0.005 0.003 0.001", "HSE06": "0.006 0.003 0.001"}, "isotropic_coupling_MHz": {"r²SCAN": 169, "LAK": 144, "HSE06": 157}, "principal_values_MHz": {"r²SCAN": [165, 166, 177], "LAK": [140, 140, 152], "HSE06": [153, 154, 165]}}, {"nucleus": "¹¹⁵In of atom 10", "neighbours": "O at 2.09, 2.09, 2.14, 2.15 and 2.20 Å; nearest metal Ga at 2.79 Å", "from_the_defect_Å": 4.57, "in_the_perfect_film": "O at 2.09, 2.09, 2.10, 2.15 and 2.22 Å; nearest metal Ga at 2.79 Å", "moved_from_there_Å": 0.09, "spin_in_s,_p_and_d": {"r²SCAN": "0.005 0.002 0.001", "LAK": "0.005 0.003 0.001", "HSE06": "0.005 0.002 0.001"}, "isotropic_coupling_MHz": {"r²SCAN": 148, "LAK": 128, "HSE06": 133}, "principal_values_MHz": {"r²SCAN": [145, 145, 154], "LAK": [124, 124, 135], "HSE06": [129, 130, 139]}}], "ESR_pattern's_standard_deviation_mT": {"whole": {"r²SCAN": 115.6, "LAK": 104.9, "HSE06": 116.7}, "without_the_nucleus_that_adds_most": {"r²SCAN": 52.2, "LAK": 50.7, "HSE06": 51.1}}, "run_times": ["r²SCAN single point with spin, and hyperfine couplings, in VASP (167 atoms): 1,952 s on 16 vCPUs (Intel Xeon).", "LAK single point with spin, and hyperfine couplings, in VASP (167 atoms): 3,071 s on 16 vCPUs (AMD EPYC).", "HSE06 single point with spin, and hyperfine couplings, in VASP (167 atoms): 3,119 s on 32 vCPUs (AMD EPYC)."]}